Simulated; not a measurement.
{"series": "Reduction of Ti(IV) with 1 × L, at a net charge of 0, to Ti(III), with no proton", "what_changes": "the ligand L", "about": "These values are gathered from the members' own records, and the series may have further members that aren't given here. A pair of members is compared in the methods that have both. The methods disagree on it if two put it in opposite orders, each by more than any stated margin, and it's otherwise too close to tell if one is within that margin. Signs are counted likewise. A percentage is null where the mean size is within the margin. Agreement between methods doesn't show that they're right.", "quantities": [{"quantity": "standard potential against the hydrogen electrode, in V, with 12 outer waters", "methods_and_checks": ["Single points in def2-TZVPD and SMD water, with any CCSD(T) in a local approximation (DLPNO) and near its basis limit, on B3LYP-D4's structures and vibrations of the lowest forms that a learned potential proposed, at 25 °C. Any CCSD(T) has ωB97M-V's outer waters. All methods share their arrangements, which scatter by about 6 kJ/mol a solute, so small differences between members may be chance. Against 76 potentials that were measured, or follow from measured constants, ωB97M-V's values with 12 outer waters were 0.20 V off on average (34% of their mean size), with a mean error of +0.12. The other methods' average misses were: PBE0-D3(BJ) 0.19, r²SCAN-D4 0.31, CCSD(T) 0.08 (on 12). Between like-charged cases that differ only in the ion or the ligand, the 104 changes were off by 35% of their measured mean size, and 96% of the 83 of 0.2 V or more had the right sign. Within one oxidation state, the 46 changes were off by 14% of their measured mean size, and 100% of the 35 of 0.2 V or more had the right sign. The check of ωB97M-V, whose marks were 0.3 V, 50% and 85%, was passed."], "members": [{"member": "chloride", "note": "[TiCl(OH)₃(H₂O)₂] + e⁻ ⇌ [TiCl(OH)₃(H₂O)₂]⁻.", "ωB97M-V": -0.27, "PBE0-D3(BJ)": -0.38, "r²SCAN-D4": -0.83}, {"member": "fluoride", "note": "[TiF(OH)₃(H₂O)₂] + e⁻ ⇌ [TiF(OH)₃(H₂O)₂]⁻.", "ωB97M-V": -0.63, "PBE0-D3(BJ)": -0.73, "r²SCAN-D4": -1.22}], "agreement": {"margin": 0.05, "all methods": {"on_each_member's_sign": {"agree": 2, "disagree": 0}, "on_each_pair's_order": {"agree": 1, "disagree": 0}}, "PBE0-D3(BJ) against ωB97M-V": {"on_each_member's_sign": {"agree": 2, "disagree": 0}, "on_each_pair's_order": {"agree": 1, "disagree": 0}, "mean_difference": -0.105, "mean_absolute_difference_as_percent_of_the_mean_size": 23.3, "mean_absolute_difference_in_changes_between_members_as_percent_of_their_mean_size": 2.8}, "r²SCAN-D4 against ωB97M-V": {"on_each_member's_sign": {"agree": 2, "disagree": 0}, "on_each_pair's_order": {"agree": 1, "disagree": 0}, "mean_difference": -0.575, "mean_absolute_difference_as_percent_of_the_mean_size": 127.8, "mean_absolute_difference_in_changes_between_members_as_percent_of_their_mean_size": 8.3}}}, {"quantity": "standard potential against the hydrogen electrode, in V, with no outer waters", "methods_and_checks": ["Single points in def2-TZVPD and SMD water, with any CCSD(T) in a local approximation (DLPNO) and near its basis limit, on B3LYP-D4's structures and vibrations of the lowest forms that a learned potential proposed, at 25 °C. Each species' form was chosen by ωB97M-V, allowing for outer waters, and so needn't be its lowest without them, or in another method. Against 76 potentials that were measured, or follow from measured constants, ωB97M-V's values with no outer waters were 0.47 V off on average (83% of their mean size), with a mean error of +0.43. The other methods' average misses were: PBE0-D3(BJ) 0.36, r²SCAN-D4 0.27, LC-ωPBE-D3(BJ) 0.44, CCSD(T) 0.29 (on 12). Between like-charged cases that differ only in the ion or the ligand, the 104 changes were off by 29% of their measured mean size, and 99% of the 83 of 0.2 V or more had the right sign. Within one oxidation state, the 46 changes were off by 18% of their measured mean size, and 100% of the 35 of 0.2 V or more had the right sign. The check of ωB97M-V, whose marks were 0.3 V, 50% and 85%, was missed."], "members": [{"member": "chloride", "note": "[TiCl(OH)₃(H₂O)₂] + e⁻ ⇌ [TiCl(OH)₃(H₂O)₂]⁻.", "ωB97M-V": -0.67, "PBE0-D3(BJ)": -0.96, "r²SCAN-D4": -1.38, "LC-ωPBE-D3(BJ)": -0.74}, {"member": "fluoride", "note": "[TiF(OH)₃(H₂O)₂] + e⁻ ⇌ [TiF(OH)₃(H₂O)₂]⁻.", "ωB97M-V": -0.85, "PBE0-D3(BJ)": -1.17, "r²SCAN-D4": -1.6, "LC-ωPBE-D3(BJ)": -0.93}], "agreement": {"margin": 0.05, "all methods": {"on_each_member's_sign": {"agree": 2, "disagree": 0}, "on_each_pair's_order": {"agree": 1, "disagree": 0}}, "PBE0-D3(BJ) against ωB97M-V": {"on_each_member's_sign": {"agree": 2, "disagree": 0}, "on_each_pair's_order": {"agree": 1, "disagree": 0}, "mean_difference": -0.305, "mean_absolute_difference_as_percent_of_the_mean_size": 40.1, "mean_absolute_difference_in_changes_between_members_as_percent_of_their_mean_size": 16.7}, "r²SCAN-D4 against ωB97M-V": {"on_each_member's_sign": {"agree": 2, "disagree": 0}, "on_each_pair's_order": {"agree": 1, "disagree": 0}, "mean_difference": -0.73, "mean_absolute_difference_as_percent_of_the_mean_size": 96.1, "mean_absolute_difference_in_changes_between_members_as_percent_of_their_mean_size": 22.2}, "LC-ωPBE-D3(BJ) against ωB97M-V": {"on_each_member's_sign": {"agree": 2, "disagree": 0}, "on_each_pair's_order": {"agree": 1, "disagree": 0}, "mean_difference": -0.075, "mean_absolute_difference_as_percent_of_the_mean_size": 9.9, "mean_absolute_difference_in_changes_between_members_as_percent_of_their_mean_size": 5.6}}}]}